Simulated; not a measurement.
{"formula": "Y3Rh2Pt", "space_group": "P4/mmm", "property": "relaxed structure and formation energy", "method": {"name": "r²SCAN", "program": "our DFT code", "known_error": "On alloys and other crystals with few anions or none in our tests, it missed measured formation enthalpies by 0.05 eV per atom and volumes by 1.5% on average. Its competing phases and elements may have used any of our builds. Put on one zero, their energies agreed within 0.13 meV per atom in nine of ten, but about one magnetic run in fifty ended in another state."}, "notes": ["A learned potential took the relaxation's first steps, and DFT finished it. No distortion of lower symmetry was looked for, except any that an order of spins or orbitals brings, so the crystal may be unstable against one.", "The values with spin–orbit coupling rest on a further run, with no atom moved. All the others leave it out. In our tests on six compounds, our DFT code and VASP differed by 0.01 eV per atom on average in the coupling's effect on the formation energy.", "The hull is built from a list of measured and predicted phases of these elements, in the same method. Most of those were relaxed by a learned potential and then loosely by DFT, which in a few left the potential's cell as it was.", "In our tests the cohesive energies of 22 transition metals missed by 0.4 eV per atom on average, and a compound carries its elements' errors in proportion.", "The states at the Fermi level are averaged over about 0.1 eV.", "A label such as Y1 counts that element's sites, in the structure's order.", "The formation energy is relative to hcp Y (ferromagnetic in r²SCAN, unlike the real metal; the moments lower that metal by about 40 meV per Y atom), fcc Rh and fcc Pt.", "Our list of phases has no other structure of this formula, so none was compared."], "structure": {"cell": {"a": 3.425, "c": 10.397}, "sites": [["Y", "1a", 0, 0, 0], ["Y", "2g", 0, 0, 0.3301], ["Rh", "2h", 0.5, 0.5, 0.1658], ["Pt", "1d", 0.5, 0.5, 0.5]], "relaxed_in": "r²SCAN", "before_relaxation": {"source": "a calculated one from the Alexandria database", "space_group": "P4/mmm", "cell": {"a": 3.49, "c": 10.184}, "sites": [["Y", "1a", 0, 0, 0], ["Y", "2g", 0, 0, 0.3289], ["Rh", "2h", 0.5, 0.5, 0.1668], ["Pt", "1d", 0.5, 0.5, 0.5]]}}, "values": {"formation_energy_eV_per_atom": -1.007, "energy_above_hull_meV_per_atom": 26, "cohesive_energy_eV_per_atom": 5.83, "band_gap_eV": 0.0, "states_at_fermi_level_per_eV_per_atom": 0.52, "unenhanced_sommerfeld_coefficient_mJ_per_K2_per_mol_of_atoms": 1.23, "density_g_per_cm3": 9.09, "volume_Å3_per_atom": 20.33, "magnetic_order": "none", "formation_energy_with_spin_orbit_eV_per_atom": -0.992, "band_gap_with_spin_orbit_eV": 0.0, "states_at_fermi_level_with_spin_orbit_per_eV_per_atom": 0.53, "dimensions_of_bonding": 3, "is_polar": false, "nearest_neighbours_Å": {"Y–Rh": 2.96, "Y–Pt": 3.0}, "neighbours": {"Y1": "8 Rh at 2.97 Å and 6 Y at 3.43 Å", "Y2": "4 Rh at 2.96 Å, 4 Pt at 3.00 Å and 6 Y (5 at 3.43 and 1 at 3.53 Å)", "Rh": "8 Y (4 at 2.96 and 4 at 2.97 Å), 5 Rh (4 at 3.43 and 1 at 3.45 Å) and 1 Pt at 3.47 Å", "Pt": "8 Y at 3.00 Å, 4 Pt at 3.43 Å and 2 Rh at 3.47 Å"}, "lowest_mixture_of_other_formulas": [{"formula": "YRh", "space_group": "Pm-3m", "share_of_atoms": 0.667, "formation_energy_eV_per_atom": -0.874, "structure_is_from": "the Materials Project"}, {"formula": "YPt", "space_group": "Pnma", "share_of_atoms": 0.333, "formation_energy_eV_per_atom": -1.351, "structure_is_from": "the Materials Project"}], "energy_above_that_mixture_meV_per_atom": 26}, "notes_on_the_results": {"notes": ["No lower state came from starting with parallel or opposed spins."]}, "run_times": {"relaxation_and_ground_state": ["The learned potential PET-MAD, first guess at the structure, which DFT may not use (6 atoms): 10 s on 4 vCPUs (AMD EPYC).", "Our DFT code, r²SCAN single point, 11 runs: from 8 s (6 atoms, 256 k-points, light settings) to 23 s (12 atoms, 128 k-points, spin-polarised, light settings) on 4 vCPUs (AMD EPYC), summing to 2.8 min.", "Our DFT code, r²SCAN relaxation (6 atoms, 324 k-points, 4 steps): 13 s on 4 vCPUs (AMD EPYC).", "Our DFT code, r²SCAN relaxation (6 atoms, 726 k-points, 5 steps): 10 s on 16 vCPUs (AMD EPYC).", "Our DFT code, r²SCAN single point with band energies (6 atoms, 384 k-points, bands at 196 k-points): 10 s on 4 vCPUs (AMD EPYC).", "Our DFT code, r²SCAN single point with density of states (6 atoms, 144 k-points, 1,152-point k-mesh for the density of states): 12 s on 4 vCPUs (AMD EPYC).", "Our DFT code, r²SCAN+SOC single point with density of states (6 atoms, 144 k-points, 1,152-point k-mesh for the density of states): 13 s on 16 vCPUs (AMD EPYC).", "Together these used 20 vCPU-minutes."]}}